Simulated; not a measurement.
{"formula": "Na2ZnRh2O6", "space_group": "C2/m", "property": "magnetic ground state among collinear orders", "method": {"name": "r²SCAN", "program": "dft", "known_error": "On insulators without a U in our tests, it told rightly whether a magnet has a net moment or is an antiferromagnet in 124 of 135, missed measured ordered moments by 0.4 μB on average, and gave an order to 9 of 22 that really have none. Its competing phases and elements may have used any of our builds. Put on one zero, their energies agreed within 0.13 meV per atom in nine of ten, but about one magnetic run in fifty ended in another state."}, "notes": ["The moments are spins alone, and a site's is that within a sphere whose radius is about 0.4 of its atom's shortest bond. That holds only a third to three quarters of a 4d or 5d ion's spin.", "A label such as O1 counts that element's sites, in the structure's order."], "caution": "Some of these results are doubtful; see the notes after them.", "structure": {"cell": {"a": 5.284, "b": 9.147, "c": 5.621, "beta": 107.31}, "sites": [["Na", "4g", 0, 0.162, 0], ["Zn", "2c", 0, 0, 0.5], ["Rh", "4h", 0, 0.3322, 0.5], ["O", "4i", 0.267, 0, 0.3152], ["O", "8j", 0.232, 0.181, 0.6967]], "relaxed_in": "r²SCAN", "starting_structure": "a calculated one from the Alexandria database"}, "values": {"magnetic_order": "ferromagnetic", "kind_of_order_is_decided_in_this_method": false, "net_moment_μB_per_formula_unit": 2.0, "magnetisation_T": 0.18, "site_moments_μB": {"Zn": 0.04, "Rh": 0.51, "O1": 0.11, "O2": 0.1}, "list_of_orders": [{"order": "spins opposed in none of the Rh–Rh pairs at 3.04 Å, none at 3.07 Å and all at 5.62 Å", "energy_meV_per_magnetic_atom": -0.2}, {"order": "parallel spins", "energy_meV_per_magnetic_atom": 0}, {"order": "spins opposed in half of the Rh–Rh pairs at 3.04 Å, none at 3.07 Å and half at 5.62 Å", "energy_meV_per_magnetic_atom": 7.9}, {"order": "spins opposed in half of the Rh–Rh pairs at 3.04 Å, none at 3.07 Å and none at 5.62 Å", "energy_meV_per_magnetic_atom": 11.5}, {"order": "spins opposed in all of the Rh–Rh pairs at 3.04 Å, none at 3.07 Å and all at 5.62 Å", "energy_meV_per_magnetic_atom": 15.1}]}, "ground_state": {"method": "r²SCAN", "program": "dft", "energy_above_hull_meV_per_atom": 39}, "notes_on_the_results": {"notes": ["By their coarse meshes of k-points, the list's energies can be several meV off.", "The magnetic order is undecided, since the lowest states are too close to rank with confidence. One of them has opposed spins and no net moment, and the values are for another.", "No state is clearly lower than this one, of those found from 14 collinear starts. The list's distances and energies, per Rh, are from rougher runs with fewer k-points, on the structure relaxed from parallel spins. With the full k-points, and relaxed only where that promised a gain, the best other state lies 0.2 meV per Rh lower. That is so slight that parallel spins are shown by convention. The gap depends on the order: in r²SCAN and on the same k-points, another state, with opposed spins and no net moment, has a gap that is 0.10 eV wider. The list leaves out further states, from +12.3 up.", "Without a U, the gap in r²SCAN of a compound with moments on an open d shell can be several times too narrow.", "The ground state leaves out spin–orbit coupling, which is strong on Rh, and can change or remove the moments, and with them the order and any gap."]}}